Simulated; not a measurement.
{"what": "Decomposition of TaI5 in the gas", "formula": "TaI5", "about": "The first step by which one uncharged molecule falls into two, in the gas, which competes with atomic layer deposition. Routes of several steps, chains of radicals, reactions between molecules and those on surfaces weren't searched, and any of them can be far faster. The molecule is a precursor, a co-reactant or a possible by-product of a cycle that deposits a conductor, and may never have been made. Formulas show which atoms are joined, and no multiple bonds.", "method": {"program": "The DFT code, in Gaussian basis sets, with all electrons and scalar relativity (X2C), but for the values that are marked as in plane waves.", "search": "The learned potential OrbMol-v2 searched each species' shapes, conformers and spins. It also ranked the breaking of every bond outside a ring, and the usual eliminations, in which an atom or group moves through a ring of up to six to another that then leaves. It sought the saddles of up to six with low products. DFT followed the loss of each ligand from a metal, and what the potential found likeliest of the rest. Retro-ene steps, those that break two bonds of a ring, and most within one alkyl group weren't searched.", "structures": "The lowest few forms of each low spin, and the saddles, were relaxed in PBE0-D3(BJ), which also gave the harmonic vibrations. That used x2c-TZVPPall on C and H, and the energies' basis on other atoms.", "energies": "Single points on those structures, each with a search for lower electronic states, in x2c-TZVPPall (quadruple zeta from K on) with added diffuse functions, and with no counterpoise correction. Open shells are unrestricted, and so is a singlet where that lowers it. Each species has the spin that is lowest in ωB97M-V, which is the main method, and a saddle has the molecule's. ωB97M(2) is a double hybrid, which can fail badly for a partly filled d shell.", "CCSD(T)": "On restricted Hartree–Fock orbitals, in x2c-TZVPPall, plus MP2's change on going to x2c-QZVPPall with added diffuse functions. Hf to Hg instead have cc-pwCVTZ-PP and cc-pwCVQZ-PP, with core potentials. The valence is correlated, with any shells just under it. It isn't extrapolated to a complete basis.", "plane_waves": "Four functionals that are used on metals' surfaces are shown for comparison, and enter no rate. They are PAW single points on the same structures and spins, with 10 Å or more between periodic images, and cutoffs centred on 510 or 570 eV. RPBE has no dispersion, and optB88-vdW is close kin to rev-vdW-DF2, so their agreement shows little.", "thermal_terms": "An ideal gas of rigid rotors with unscaled harmonic vibrations, in one conformer. The entropy of modes under about 100 cm⁻¹ is damped by Grimme's formula. All the methods share these terms, and the spin–orbit shift.", "charges_and_bond_orders": "Intrinsic charges come from the DFT code's own form of intrinsic atomic orbitals, and bond orders are Wiberg–Mayer indices in similar orbitals.", "rates": "A channel with a saddle has transition-state theory's rate, with no tunnelling. One without is a rough ceiling, as no path was calculated: the equilibrium constant, times the rate at which its products would rejoin at every collision of hard spheres 5 Å across. That ceiling and kT/h cap every channel. A barrier to rejoining, a change of spin or the need to line up can make the real rate lower by powers of ten. Each is then slowed to 100 Pa of N2 by Lindemann and Hinshelwood's formula, with strong collisions and harmonic states. They're forward rates alone, and an error of 10 kJ/mol changes one 8-fold at 300 °C. The shared entropies' error can be tenfold too, and isn't in the spread."}, "check_against_measurements": "On 30 measured transition metals' bond enthalpies (nearly all to F, Cl or methyl, and none of them to Zr or Hf), ωB97M-V is off by a mean of 18 kJ/mol (4.8%), and passes the marks that were set beforehand. On 19 measured enthalpies of splitting dimers (halides of Li, Na, K, Al, Ga, In, Sn and Fe, and Al2Me6), ωB97M-V is off by a mean of 5 kJ/mol (3.1%), and passes the marks that were set beforehand. Its cases on iron's chlorides hadn't all given a value. Those had too few cases like this molecule's fastest channel to check it. Against 5 measured rates of silanes' and aluminium alkyls' eliminations at high pressure, the rates were off by a mean factor of 18.1 in ωB97M-V, 19.8 in PBE0-D3(BJ) and 86.0 in r²SCAN-D4. As free-energy barriers, in ωB97M-V, 8 differences between them of over 0.2 eV (0.68 on average) were 29% off, and 100% had the right sign. So ωB97M-V missed our pass mark (tenfold, with differences under 50% off and 85% right in sign). No transition metal's rate was checked, nor the slowing at low pressure.", "searched": {"starts_of_the_molecule": 20, "channels_ranked_by_the_learned_potential": 2, "saddles_sought": 0, "saddles_that_it_found": 0}, "doubts": ["Some of these results are doubtful; see the notes after them."], "channels": [{"reaction": "TaI5 → TaI4 + I", "how": "a ligand leaves the metal", "products_less_the_molecule": {"enthalpy_at_298_K_kJ_per_mol": {"ωB97M-V": 150.9, "PBE0-D3(BJ)": 185.7, "r²SCAN-D4": 184.7, "ωB97M(2)": 187.3, "CCSD(T)": 181.5}, "agreement": "They agree on its sign, and span 36 kJ/mol, or 24% of ωB97M-V's.", "the_same_in_plane_waves": {"rev-vdW-DF2": 204.8, "r²SCAN+rVV10": 190.1, "optB88-vdW": 203.0, "RPBE": 163.0}, "spin–orbit_shift_within_those_kJ_per_mol (self-consistent two-component PBE0's)": -29.0, "PBE0-D3(BJ)_entropy_at_298_K_and_1_bar_J_per_mol_K": 144}, "ceiling_on_the_forward_rate_at_300_°C": {"log10_per_s_in_100_Pa_of_N2": {"ωB97M-V": 1.7, "PBE0-D3(BJ)": -0.6, "r²SCAN-D4": -0.6, "ωB97M(2)": -0.7, "CCSD(T)": -0.3}, "in_ωB97M-V": {"at_high_pressure": {"log10_per_s": 3.4, "Arrhenius_energy_kJ_per_mol": 150, "log10_of_the_prefactor_per_s": 17.0}, "log10_of_the_share_of_10_Pa_of_this_reactant_that_this_step_alone_would_split_at_equilibrium": -1.1}}}], "oligomers": {"Ta2I10 → 2 TaI5": {"enthalpy_at_298_K_kJ_per_mol": {"ωB97M-V": 68.0, "PBE0-D3(BJ)": 76.1, "r²SCAN-D4": 40.0, "ωB97M(2)": 85.5}, "agreement": "They agree on its sign, and span 45 kJ/mol, or 67% of ωB97M-V's.", "the_same_in_plane_waves": {"rev-vdW-DF2": 48.7, "r²SCAN+rVV10": 54.9, "optB88-vdW": 54.0, "RPBE": -31.0}, "spin–orbit_shift_within_those_kJ_per_mol (self-consistent two-component PBE0's)": -5.5, "PBE0-D3(BJ)_entropy_at_298_K_and_1_bar_J_per_mol_K": 205}, "log10_of_the_share_of_formula_units_that_are_single_in_10_Pa": {"100 °C": {"ωB97M-V": 0.0, "PBE0-D3(BJ)": 0.0, "r²SCAN-D4": 0.0, "ωB97M(2)": 0.0}, "200 °C": {"ωB97M-V": 0.0, "PBE0-D3(BJ)": 0.0, "r²SCAN-D4": 0.0, "ωB97M(2)": 0.0}, "300 °C": {"ωB97M-V": 0.0, "PBE0-D3(BJ)": 0.0, "r²SCAN-D4": 0.0, "ωB97M(2)": 0.0}, "400 °C": {"ωB97M-V": 0.0, "PBE0-D3(BJ)": 0.0, "r²SCAN-D4": 0.0, "ωB97M(2)": 0.0}}}, "these_channels_together": {"conditions": "10 Pa of the vapour in 100 Pa of N2. In ωB97M-V at 300 °C the fastest is TaI5 → TaI4 + I, which has only a ceiling. Each channel is weighted by the share of the formula units that are in its reactant.", "fastest_of_them_at_300_°C": "the same in every method", "log10_of_the_ceiling_on_the_forward_rate_per_s": {"100 °C": {"ωB97M-V": -4.3, "PBE0-D3(BJ)": -8.9, "r²SCAN-D4": -8.8, "ωB97M(2)": -9.1, "CCSD(T)": -8.3}, "200 °C": {"ωB97M-V": -0.5, "PBE0-D3(BJ)": -3.7, "r²SCAN-D4": -3.6, "ωB97M(2)": -3.8, "CCSD(T)": -3.3}, "300 °C": {"ωB97M-V": 1.7, "PBE0-D3(BJ)": -0.6, "r²SCAN-D4": -0.6, "ωB97M(2)": -0.7, "CCSD(T)": -0.3}, "400 °C": {"ωB97M-V": 3.1, "PBE0-D3(BJ)": 1.3, "r²SCAN-D4": 1.3, "ωB97M(2)": 1.2, "CCSD(T)": 1.5}}, "spread_across_methods_in_powers_of_ten": {"100 °C": 4.8, "200 °C": 3.3, "300 °C": 2.4, "400 °C": 1.9}, "°C_at_which_the_ceiling_on_the_forward_rate_reaches_0.01_per_s": {"ωB97M-V": 150, "PBE0-D3(BJ)": 250, "r²SCAN-D4": 245, "ωB97M(2)": 255, "CCSD(T)": 235}, "°C_at_which_TaI5 → TaI4 + I_alone_would_split_1%_of_10_Pa_of_its_reactant_at_equilibrium": {"ωB97M-V": 235, "PBE0-D3(BJ)": 350, "r²SCAN-D4": 345, "ωB97M(2)": 355, "CCSD(T)": 335}}, "species": [{"species": "TaI5", "spin_in_ωB97M-V": "singlet", "in_PBE0-D3(BJ)": {"ligands": [{"ligand": "I", "count": 2, "distances_Å": {"Ta–I": [2.693]}, "summed_bond_order": 1.03, "intrinsic_charge_e": -0.2}, {"ligand": "I", "count": 3, "distances_Å": {"Ta–I": [2.639]}, "summed_bond_order": 1.14, "intrinsic_charge_e": -0.13}], "centre's_charge_e": {"intrinsic": 0.79, "Bader": 1.96}, "dipole_moment_D": 0.0, "highest_filled_level_eV": -7.27, "orbital_gap_eV": 3.41, "zero_point_energy_kJ_per_mol": 8.3, "entropy_at_298_K_J_per_mol_K": 478, "atoms_Å": "Ta 0.000 0.000 0.000; I 0.439 2.574 0.658; I -0.438 -2.574 -0.659; I -2.258 0.034 1.366; I 2.252 -0.688 1.191; I 0.007 0.653 -2.557"}}, {"species": "Ta2I10", "spin_in_ωB97M-V": "singlet", "in_PBE0-D3(BJ)": {"ligands": [{"ligand": "I", "count": 4, "distances_Å": {"Ta–I": [2.692]}, "summed_bond_order": 1.03, "intrinsic_charge_e": -0.19}, {"ligand": "I", "count": 4, "distances_Å": {"Ta–I": [2.641]}, "summed_bond_order": 1.15, "intrinsic_charge_e": -0.11}, {"ligand": "I, bridging", "count": 2, "distances_Å": {"Ta–I": [2.913, 2.915]}, "summed_bond_order": 1.06, "intrinsic_charge_e": -0.16}], "distances_from_the_first_centre_to_the_others_Å": [4.492], "first_centre's_charge_e": {"intrinsic": 0.75, "Bader": 1.98}, "atoms_Å": "Ta 0.000 0.000 0.000; I 2.126 1.285 1.037; I 0.472 0.896 -2.438; I -2.364 -1.077 -0.700; I 1.210 -2.346 0.062; I -1.490 2.448 0.526; Ta -2.321 2.001 3.284; I 0.043 3.078 3.983; I -2.792 1.104 5.723; I -4.447 0.717 2.247; I -3.532 4.347 3.222; I -0.830 -0.447 2.757"}}, {"species": "TaI4", "spin_in_ωB97M-V": "doublet", "spins_relaxed_in_DFT": ["doublet"], "in_PBE0-D3(BJ)": {"ligands": [{"ligand": "I", "count": 4, "distances_Å": {"Ta–I": [2.613]}, "summed_bond_order": 1.16, "intrinsic_charge_e": -0.18}], "centre's_charge_e": {"intrinsic": 0.71, "Bader": 1.71}, "atoms_Å": "Ta 0.000 0.000 0.000; I -1.346 2.042 0.918; I -1.523 -1.187 -1.760; I 2.228 0.620 -1.215; I 0.641 -1.476 2.058"}}, {"species": "I", "spin_in_ωB97M-V": "doublet"}], "relaxed_again_in_plane_waves": {"method": "From the same search, relaxed in rev-vdW-DF2 with the spin held, and with vibrations by finite differences. Its entropy is harmonic, at 1 bar, with softer modes raised to 50 cm⁻¹.", "species": [{"species": "TaI5", "in_rev-vdW-DF2": {"spin": "singlet", "entropy_at_298_K_J_per_mol_K": 498, "wavenumbers_cm⁻¹_(imaginary_as_negative)": "23 24 72 72 84 84 86 128 166 187 205 205"}}, {"species": "Ta2I10", "in_rev-vdW-DF2": {"spin": "singlet", "entropy_at_298_K_J_per_mol_K": 819, "wavenumbers_cm⁻¹_(imaginary_as_negative)": "22 24 25 26 42 42 47 50 57 60 66 72 74 79 82 87 88 92 97 112 113 113 150 152 175 176 183 184 190 197"}}]}, "notes_on_the_results": {"doubts": ["ωB97M-V's energy of TaI5 → TaI4 + I is 31 kJ/mol below CCSD(T)'s 212 (both electronic), so the main value is unsure."]}, "run_times": ["search over shapes, conformers and spins, with the learned potential OrbMol-v2, 3 runs (5 to 12 atoms): 27 to 68 s each on 4 vCPUs (AMD EPYC).", "rev-vdW-DF2 relaxations and vibrations in plane waves, in the DFT code (6 atoms): 924 s on 8 vCPUs (AMD EPYC).", "single points in four functionals in plane waves, in the DFT code, 4 runs (1 to 6 atoms): 127 to 380 s each on 8 vCPUs (AMD EPYC).", "rev-vdW-DF2 relaxations and vibrations in plane waves, in the DFT code (12 atoms): 581 s on 32 vCPUs (AMD EPYC).", "single points in four functionals in plane waves, in the DFT code, 2 runs (12 atoms): 69 to 81 s each on 32 vCPUs (AMD EPYC).", "PBE0-D3(BJ) relaxations and vibrations, in the DFT code, 2 runs (5 to 6 atoms): 1,149 to 3,374 s each on 8 vCPUs (AMD EPYC).", "single points in four functionals, with PBE0's charges and bond orders, in the DFT code, 2 runs (5 to 6 atoms): 335 to 530 s each on 8 vCPUs (AMD EPYC).", "survey of the ways to fall apart, with the learned potential OrbMol-v2 (6 atoms): 29 s on 4 vCPUs (AMD EPYC).", "PBE0 single points without and with spin–orbit coupling, in the DFT code, 2 runs (5 to 6 atoms): 24 to 119 s each on 8 vCPUs (AMD EPYC).", "CCSD(T) in a triple-zeta basis, and MP2 in a quadruple-zeta one, in the DFT code (6 atoms): 28 s on one H200.", "PBE0-D3(BJ) relaxations and vibrations, in the DFT code (12 atoms): 2,421 s on 32 vCPUs (AMD EPYC).", "single points in four functionals, with PBE0's charges and bond orders, in the DFT code (12 atoms): 567 s on 32 vCPUs (AMD EPYC).", "PBE0 single points without and with spin–orbit coupling, in the DFT code (12 atoms): 36 s on 16 vCPUs (AMD EPYC).", "CCSD(T) in a triple-zeta basis, and MP2 in a quadruple-zeta one, in the DFT code, in which at least one calculation stopped for want of memory (5 atoms): 467 s on 16 vCPUs (AMD EPYC).", "CCSD(T) in a triple-zeta basis, and MP2 in a quadruple-zeta one, in the DFT code (5 atoms): 1,142 s on 32 vCPUs (AMD EPYC).", "PBE0-D3(BJ) relaxations and vibrations, in the DFT code (1 atoms): 8 s on 4 vCPUs (AMD EPYC).", "single points in four functionals, with PBE0's charges and bond orders, in the DFT code (1 atoms): 8 s on 4 vCPUs (AMD EPYC).", "PBE0 single points without and with spin–orbit coupling, in the DFT code (1 atoms): 5 s on 4 vCPUs (AMD EPYC).", "CCSD(T) in a triple-zeta basis, and MP2 in a quadruple-zeta one, in the DFT code (1 atoms): 5 s on 4 vCPUs (AMD EPYC)."]}